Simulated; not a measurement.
{"formula": "BaYF5", "space_group": "C2/c", "property": "Seebeck coefficient against doping and temperature", "of": {"carriers": "holes"}, "method": {"name": "Boltzmann equation at a constant relaxation time, on r²SCAN's bands with spin–orbit coupling", "program": "The DFT code and BoltzTraP2 26.3.1", "known_error": "In our only tests with gaps over 1 eV in r²SCAN, on three oxides and TiCoSb, whose gaps reach 2.2 eV, it fell short of all 14 measured coefficients, typically by a third. Our checks add no k-points between the lines that a note describes, so a value can occasionally be off by several times what they show, above all where many bands cross near an edge, as in a supercell."}, "notes": ["Each mass is that of one parabolic band with as many holes and the same conductivity or Seebeck coefficient.", "The values without an axis are for grains of all orientations side by side. In so low a symmetry the axes are the conductivity's principal ones, which are found anew at each doping and temperature.", "While one sign of carrier conducts, the coefficient depends on how the relaxation time changes with energy, and not on its length. The second set of values has scattering in proportion to the density of states, which in doped crystals missed measurements by more, nearly always falling short, and sometimes had the wrong sign.", "Doping only moves the Fermi level in the static crystal's bands, which is crude at 10²¹ per cm³. Phonon drag and polarons are left out, and whether the crystal can be so doped or so heated isn't calculated.", "The remaining notes are on the crystal's structure and ground state.", "The gap of a halide in r²SCAN is typically 25 to 35% too narrow, by our tests."], "caution": "Some of these results are doubtful; see the notes after them.", "structure": {"cell": {"a": 4.424, "b": 16.165, "c": 5.865, "beta": 92.67}, "sites": [["Ba", "4e", 0, 0.1726, 0.25], ["Y", "4e", 0, 0.4262, 0.25], ["F", "4e", 0, 0.882, 0.25], ["F", "8f", 0.0112, 0.3162, 0.011], ["F", "8f", 0.227, 0.4655, 0.5934]], "relaxed_in": "r²SCAN", "starting_structure": "a calculated one from the Materials Project"}, "values": {"net_doping_per_cm3": [1e+18, 1e+19, 1e+20, 1e+21], "seebeck_coefficient_microvolt_per_K": {"300 K": [714, 516, 323, 158], "600 K": [828, 630, 432, 240], "900 K": [882, 683, 485, 289]}, "seebeck_coefficient_with_scattering_by_density_of_states_microvolt_per_K": {"300 K": [614, 416, 222, 53], "600 K": [739, 541, 343, 153], "900 K": [807, 609, 411, 216]}, "seebeck_coefficient_by_axis_microvolt_per_K": {"best conducting": {"300 K": [707, 509, 316, 146], "600 K": [816, 618, 420, 228], "900 K": [873, 675, 477, 282]}, "second": {"300 K": [736, 539, 345, 179], "600 K": [846, 647, 450, 255], "900 K": [888, 690, 491, 294]}, "third": {"300 K": [697, 499, 308, 162], "600 K": [837, 639, 442, 252], "900 K": [897, 699, 501, 306]}}, "conductivity_over_relaxation_time_1e18_per_ohm_m_s": {"300 K": [0.0042, 0.042, 0.41, 3.1], "600 K": [0.002, 0.02, 0.2, 1.8], "900 K": [0.0013, 0.013, 0.13, 1.2]}, "conductivity_over_relaxation_time_by_axis_1e18_per_ohm_m_s": {"best conducting": {"300 K": [0.0077, 0.076, 0.73, 5.5], "600 K": [0.0033, 0.033, 0.33, 2.9], "900 K": [0.0021, 0.021, 0.21, 2.0]}, "second": {"300 K": [0.0034, 0.034, 0.33, 2.7], "600 K": [0.0019, 0.019, 0.19, 1.8], "900 K": [0.0013, 0.013, 0.13, 1.3]}, "third": {"300 K": [0.0017, 0.017, 0.16, 1.1], "600 K": [0.00078, 0.0078, 0.077, 0.7], "900 K": [0.00055, 0.0055, 0.054, 0.52]}}, "fermi_level_below_the_valence_band_top_eV": {"300 K": [-0.15, -0.09, -0.03, 0.04], "600 K": [-0.39, -0.27, -0.15, -0.02], "900 K": [-0.64, -0.47, -0.29, -0.1]}, "conductivity_mass_in_electron_masses": {"300 K": [6.6, 6.7, 6.9, 9.1], "600 K": [14, 14, 14, 16], "900 K": [21, 21, 21, 23]}, "seebeck_mass_in_electron_masses": {"300 K": [5.5, 5.5, 5.7, 6.6], "600 K": [6.7, 6.7, 6.7, 6.7], "900 K": [6.7, 6.7, 6.7, 6.7]}, "highest_power_factor_over_relaxation_time_1e10_W_per_m_K2_s": {"300 K": 7.7, "600 K": 10, "900 K": 10}, "doping_at_that_power_factor_per_cm3": {"300 K": 1e+21, "600 K": 1e+21, "900 K": 1e+21}, "seebeck_coefficient_at_that_power_factor_microvolt_per_K": {"300 K": 158, "600 K": 240, "900 K": 289}, "gap_of_these_bands_eV": 8.15}, "ground_state": {"method": "r²SCAN", "program": "dft", "energy_above_hull_meV_per_atom": 8, "magnetic_order": "none"}, "notes_on_the_results": {"notes": ["The holes are so heavy that they may hop rather than move in bands, which the calculation assumes.", "The bands have a gap of 8.15 eV, against a gap of 8.16 eV without spin–orbit coupling.", "Within 0.3 eV of their top, the valence bands have maxima at Γ (one valley), at the zone-boundary point k = (0.5, 0.5, −0.5) (one valley, 0.12 eV lower), at a point near k = (0.26, 1, −0.38) (2 valleys, 0.19 eV lower), at a point near k = (0.24, 1, 0) (2 valleys, 0.23 eV lower) and further off at other points. Here k is in the reciprocal axes of the conventional cell. Valleys with a barrier of under 15 meV between them count as one. Where two bands cross, the interpolation can make the crossing look like a valley.", "The sums count the calculated bands' states within 1.2 eV of the band edges, with BoltzTraP2's limit on the Fermi function's argument (fd._FD_XMAX) set to 60. For the second set, our script finds the mean squared velocity at each energy in bins of 0.005 meV, on up to eight randomly shifted k-meshes.", "BoltzTraP2 interpolated the bands from 441 k-points that symmetry leaves distinct, and misses further points near the edges by about 1 meV. The crystal's lattice planes lie up to 8.1 Å apart, so each k-point near a band edge was put on a line of 12 across the zone, at right angles to those planes. As a check, the sums were repeated with lines of half as many, and with a Fourier series that is smoother from one line to the next, each time with other random shifts. That changes the given tables of Seebeck coefficients and conductivities by 2% or less, with a coefficient's size taken as at least 86 μV/K and at most 500.", "The highest power factor is sought among the dopings of 10¹⁷ to 10²¹ per cm³ that give the coefficient the carriers' own sign, and leave the Fermi level within 0.5 eV of the gap. At 300, 600 and 900 K it is still rising at one of those limits.", "The remaining notes are on the crystal's structure and ground state.", "Learned potentials relaxed some other structures of this formula and put them higher, and DFT didn't calculate them, so one may still be lower."]}, "run_times": {"this_property": ["r²SCAN+SOC single point with band energies, 2 runs (14 atoms, 40 k-points): 25 s (bands at 74 k-points) and 56 s (bands at 118 k-points) on 16 vCPUs.", "r²SCAN+SOC single point with band energies, 2 runs (14 atoms, 40 k-points): 38 s (bands at 145 k-points) and 46 s (bands at 146 k-points) on 16 vCPUs (Intel Xeon).", "BoltzTraP2, band interpolation and Boltzmann transport, 3 runs (14 atoms, 22 bands): from 48 s to 70 s (both of those: 441 irreducible k-points) on 4 vCPUs (AMD EPYC), summing to 2.9 min.", "BoltzTraP2, band interpolation and search for valleys (14 atoms, 22 bands, 156 irreducible k-points): 3 s on 4 vCPUs (Intel Xeon).", "Together these used 56 vCPU-minutes."]}}